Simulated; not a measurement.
{"formula": "KGdGeSe4", "space_group": "P2_1", "property": "Mössbauer parameters", "of": {"nucleus": "155Gd"}, "method": {"name": "r²SCAN+rVV10", "program": "dft", "known_error": "In our tests its isomer shifts missed 17 measured ones by 0.02 mm/s on average, of a range of 0.7."}, "notes": ["The parameters are for atoms at rest. Velocities are for the γ ray of 86.5 keV. The coupling is eQVzz, for the ground level's tabulated quadrupole moment Q of +1270 mb (Stone, IAEA, INDC(NDS)-0833, 2021).", "The isomer shift is against a source in SmPd₃, from the density at the nucleus by a straight line that is fitted to the measured shifts of 17 sites. Thirteen of those sites are in closely related silicides, and none is in an oxide. In our tests on three metals, Vzz was 0.4 to 1.6 times the measured one.", "Spin–orbit coupling is left out, which can move the gradients at and beside Gd. In our tests it moved some heavy elements' by next to nothing, and Bi's in Bi₂Se₃ by over half.", "The gradients are those of the magnetic state, whose order, uneven filling of the orbitals or slight distortion can give a site a gradient or an asymmetry that the structure's symmetry forbids.", "The remaining notes are on the crystal's structure and ground state.", "The gap in r²SCAN+rVV10 is typically 20 to 30% too narrow, by our tests.", "r²SCAN+rVV10 can choose the wrong magnetic order, or give one to a crystal that really has none."], "caution": "The crystal's structure or ground state is in some doubt; see the notes after the results.", "values": {"sites": {"Gd": {"isomer_shift_mm_per_s": 0.57, "quadrupole_coupling_mm_per_s": -3.17, "Vzz_1e21_V_per_m2": -7.2, "asymmetry": 0.48, "Vzz_axis": "at 37° to its shortest bond (to Se)"}}}, "structure": {"cell": {"a": 6.752, "b": 6.983, "c": 8.825, "beta": 107.96}, "sites": [["K", "2a", 0.2509, 0, 0.4398], ["Gd", "2a", 0.2685, 0.994, 0.9465], ["Ge", "2a", 0.2802, 0.529, 0.1784], ["Se", "2a", 0.0658, 0.5943, 0.9183], ["Se", "2a", 0.0787, 0.533, 0.349], ["Se", "2a", 0.4638, 0.2709, 0.7723], ["Se", "2a", 0.4904, 0.2536, 0.2118]], "relaxed_in": "r²SCAN+rVV10", "starting_structure": "a calculated one from the Open Quantum Materials Database"}, "ground_state": {"method": "r²SCAN+rVV10", "program": "dft", "energy_above_hull_meV_per_atom": 0, "magnetic_order": "antiferromagnetic", "kind_of_order_is_decided_in_this_method": false}, "notes_on_the_results": {"notes": ["No hyperfine field is given, since in our tests at Eu and Gd its contact part was 3 to 8 times the whole measured field.", "The remaining notes are on the crystal's structure and ground state.", "The magnetic order is undecided, since the lowest states are too close to rank with confidence.", "The gap depends on the order: in r²SCAN+rVV10 and on the same k-points, another state, with a net moment of 7.0 μB per formula unit, has a gap that is 0.05 eV narrower."]}, "run_times": {"this_property": ["r²SCAN+rVV10 single point with electric field gradients (14 atoms, 96 k-points, spin-polarised): 3.3 min on 16 vCPUs (Intel Xeon)."]}}